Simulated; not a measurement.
{"formula": "ZnZrNb2O8", "space_group": "P2", "property": "point defect", "of": {"defect": "Nd on Zn's site"}, "method": {"name": "HSE06 supercell at one k-point, with the atoms held where r²SCAN left them after a search in PBEsol, and corrected for its size, with the 4f electrons of Nd held in the core, as many as Nd³⁺ has", "program": "VASP 6.6.1, with our DFT code for the band gap and the permittivities, and pydefect 0.10.1 for the correction", "known_error": "This sort of defect wasn't checked systematically, but donors' levels deeper than 0.1 eV were 0.3 eV from measured ones on average, and anion vacancies' 0.5 eV; any level at which the 4f shell of Nd gains or loses an electron is missing, and so is any charge that needs one."}, "notes": ["Charges from +1 to −1 were calculated, in a supercell of 96 atoms whose images lie 11.2 Å apart. There, at one mean-value k-point, away from Γ, VASP relaxed ten defect structures with PBEsol, and then, with r²SCAN, the best at each charge that the defect held. A relaxation stops, often at its first step in the second functional, once it is predicted to gain under 4 meV more in the first or 8 meV in the second, and that gain is counted. One that runs out of steps may have up to 50 meV left. The size correction (after Kumagai and Oba) uses a static permittivity of 22 to 45 by axis.", "Only the nearest neighbours are listed, so longer bonds may be left out.", "In such a compound of Nb, HSE06's gap may be too wide as well as too narrow, and the levels' depths err with it.", "The remaining notes are on the crystal's structure and ground state.", "In a wide-gap oxide of Ti, V, Nb, Ta, Mo or W, the gap in r²SCAN is typically 0 to 15% below the measured edge of absorption, by our tests."], "caution": "Some of these results are doubtful; see the notes after them.", "structure": {"cell": {"a": 4.822, "b": 5.733, "c": 5.06, "beta": 91.12}, "sites": [["Zn", "1a", 0, 0, 0], ["Zr", "1b", 0, 0.3766, 0.5], ["Nb", "1c", 0.5, 0.5244, 0], ["Nb", "1d", 0.5, 0.8899, 0.5], ["O", "2e", 0.233, 0.0843, 0.3406], ["O", "2e", 0.2424, 0.3191, 0.838], ["O", "2e", 0.2771, 0.5901, 0.3168], ["O", "2e", 0.285, 0.8039, 0.8114]], "relaxed_in": "r²SCAN", "starting_structure": "a calculated one from the Materials Project"}, "values": {"host_band_gap_eV": 4.86, "stable_charges": [1, 0], "further_charges_may_be_stable": true, "transition_levels": [{"charges": "+1/0", "above_valence_band_eV": 4.2, "below_conduction_band_eV": 0.65}]}, "ground_state": {"method": "r²SCAN", "program": "our DFT code", "energy_above_hull_meV_per_atom": 17, "magnetic_order": "none"}, "notes_on_the_results": {"notes": ["VASP then ran HSE06 on two of the defect's structures and on the perfect cell, with the atoms held. Those are the states that were stable in r²SCAN or might become so, and the hybrid hasn't tested any other charge. The valence-band top is the perfect cell's highest level, moved by r²SCAN's step from its k-point to the true top, and the gap of 4.9 eV is HSE06's by our DFT code.", "As the Fermi level rises through the gap, the defect's charge goes from +1 to 0. (+1/0) lies 4.20 eV above the valence-band top and 0.65 eV below the conduction-band bottom. No negative state was found to be stable in the gap (but no starting structure put a second electron into the first one's distortion).", "Counting from the valence-band top, the study from r²SCAN's energies, in the same gap, has (+1/0) at 4.16 eV. That study's energy at a charge of 0 isn't plain r²SCAN's, whose self-interaction tends to spread a carrier. The trapped electron's energy is taken from its orbital, as calculated in the same structure without that carrier.", "At a charge of +1, it has 6 O at 2.21 to 2.45 Å, where Zn had 6 O at 2.03 to 2.33 Å. At a charge of 0, with one unpaired electron and 83% of the atoms' spin on one Nb, it has 6 O at 2.22 to 2.47 Å, where Zn had 6 O at 2.03 to 2.33 Å.", "With self-interaction taken out, the study in r²SCAN traps an electron 0.70 eV from the conduction-band bottom, at a charge of 0. Methods can differ by half an eV or more on such a carrier, even on one structure.", "The 4f electrons of Nd are held in the core, so any band edge, level or trapping that they would bring is left out. At a charge of −1 the extra electrons spread widely from each of the search's usual starting structures that settled in PBEsol, whose conduction band lies too low. So four distorted starting structures were relaxed again at a k-point where that band lies 0.13 eV higher. The lowest structure that kept those electrons localised gave no such state back at the usual k-point, with its atoms held. A DX centre isn't ruled out."]}, "run_times": {"this_property": ["Our DFT code, r²SCAN single point (12 atoms, 72 k-points): 16 s on 4 vCPUs (Intel Xeon Platinum 8259CL).", "Our DFT code, HSE06 single point with band energies (12 atoms, 40 k-points, bands at 6 k-points): 50 s on 16 vCPUs (AMD EPYC).", "Our DFT code, r²SCAN single point with band energies (12 atoms, 144 k-points, bands at 4 k-points): 14 s on 4 vCPUs (AMD EPYC).", "Our DFT code, r²SCAN DFPT Γ-point phonons, permittivity and Born charges with their ground state (12 atoms, 72 k-points, further k-points of its own for the field's response): 29 s on 16 vCPUs (AMD EPYC).", "pydefect, finite-size charge corrections, 19 runs: 2 to 5 s each on 4 vCPUs (AMD EPYC), summing to 57 s.", "Its runs, timed or not, include those on the perfect crystal, and the semilocal search for the defect's structures."]}}